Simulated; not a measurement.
{"formula": "GdTaO4", "space_group": "I4_1/a", "property": "magnetic ordering temperature, exchange couplings and magnons", "method": {"name": "r²SCAN fit to collinear orders' energies, with a classical Monte Carlo", "program": "The DFT code and UppASD 6.0.2", "known_error": "Our tests had too few crystals with such spins to give its error."}, "notes": ["The couplings are from the energies of collinear orders, with the relaxed crystal held. 12 runs were made, in cells of up to 24 atoms. The k-meshes have 36 to 75 points.", "The magnons are from linear spin-wave theory without anisotropy.", "The Curie–Weiss temperature is much rougher than an ordering temperature, and can have the wrong sign where couplings compete.", "A coupling's neighbours are the number of such pairs that an atom of its first site has, on average.", "With the same couplings, quantum spins S would have mean-field and Curie–Weiss temperatures (S + 1)/S times as large as these classical ones.", "The model leaves out the spins' dipolar energy, which matters where they order at a few kelvin.", "The values leave out spin–orbit coupling.", "The remaining notes are on the crystal's structure and ground state.", "In a wide-gap oxide of Ti, V, Nb, Ta, Mo or W, the gap in r²SCAN is typically 0 to 15% below the measured edge of absorption, by our tests.", "r²SCAN can choose the wrong magnetic order, or give one to a crystal that really has none."], "structure": {"origin_choice": 2, "cell": {"a": 5.25, "c": 11.115}, "sites": [["Gd", "4a", 0, 0.25, 0.125], ["Ta", "4b", 0, 0.25, 0.625], ["O", "16f", 0.175, 0.0033, 0.7146]], "relaxed_in": "r²SCAN", "starting_structure": "a guess, made by putting other elements into another crystal's structure, and relaxing or resizing it with learned potentials"}, "values": {"neel_temperature_K": 2.2, "mean_field_temperature_K": 3.3, "curie_weiss_temperature_K": -3.2, "model_keeps_the_order": true, "magnon_bandwidth_meV": 0.25, "fastest_magnon_speed_km_per_s": 0.098, "slowest_magnon_speed_km_per_s": 0.08, "mean_spins_with_what_they_induce_μB": {"Gd": 7.0}, "chief_couplings": [{"pair": "Gd–Gd", "distance_Å": 3.82, "neighbours": 4, "spins": "opposed", "J_meV": -0.2}, {"pair": "Gd–Gd", "distance_Å": 5.25, "neighbours": 4, "spins": "parallel", "J_meV": 0.01}, {"pair": "Gd–Gd", "distance_Å": 6.49, "neighbours": 4, "spins": "opposed", "J_meV": -0.01}, {"pair": "Gd–Gd", "distance_Å": 6.68, "neighbours": 8, "spins": "parallel", "J_meV": 0.0}, {"pair": "Gd–Gd", "distance_Å": 7.43, "neighbours": 4, "spins": "parallel", "J_meV": 0.0}]}, "measured": ["Measured on GdTaO4 (C2/c): Curie-Weiss temperature -2.77 K (fitted from 50 to 300 K, by magnetic susceptibility, on a polycrystal)."], "ground_state": {"method": "r²SCAN", "program": "dft", "energy_above_hull_meV_per_atom": 16, "magnetic_order": "antiferromagnetic"}, "notes_on_the_results": {"notes": ["They are fitted to E = −Σ J e·e over pairs of unit vectors, so a positive J favours parallel spins. There are 5 couplings, out to 7.4 Å, which take in those of longer bonds. The fit has no separate term for one bond within that reach. The fit misses the energies by 0.00 meV per spin, where those energies span 0.84 meV per spin.", "All of one atom's couplings add up to: Gd +0.86 meV. In such a sum each counts as positive where it favours this order. In the model, parallel spins lie 0.84 meV per spin above this order, with the structure held.", "In the model this order is stable against every small turn, so no spiral, canting or other order lies lower.", "The remaining notes are on the crystal's structure and ground state.", "The crystal lies 16 meV per atom above another structure of this formula, one from the Materials Project in space group P2/c."]}, "run_times": {"this_property": ["r²SCAN single point, 4 runs (spin-polarised): from 10 s (12 atoms, 75 k-points) to 31 s (24 atoms, 36 k-points) on 4 vCPUs (AMD EPYC), summing to 77 s.", "r²SCAN single point, 8 runs (24 atoms, spin-polarised): from 6 s (36 k-points) to 16 s (40 k-points) on 16 vCPUs (AMD EPYC), summing to 87 s.", "UppASD, classical Heisenberg Monte Carlo temperature scan with the model's ground state and spin waves (2 spins and 24 couplings per cell, supercells of some thousands of spins): 16 s on 16 vCPUs (Intel Xeon).", "Together these used 33 vCPU-minutes."]}}